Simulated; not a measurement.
{"formula": "YbNbO4", "space_group": "C2/c", "property": "lattice thermal conductivity", "of": {"temperature_K": 600}, "method": {"name": "the phonons' Boltzmann equation with three-phonon, four-phonon and isotope scattering but none by spins, and wave-like tunnelling between branches, on forces from r²SCAN", "program": "The DFT code, phono3py 4.13 and FourPhonon 1.3, with our own scripts for the force constants", "known_error": "In our test of r²SCAN near 300 K on 7 crystals with such strongly damped phonons, it was typically a factor of 1.4 from the measured value, and mostly too low. None of those was a metal or a magnet, or held hydrogen."}, "notes": ["The crystal is taken as perfectly ordered, and any mixing of its elements on one kind of site, as in a solid solution, would usually lower the conductivity, and greatly if their masses differ widely.", "The conductivity is a mean over directions, for the perfect lattice as it is at 0 K, whether or not that survives to this temperature.", "The force constants were fitted to the forces in 118 randomly displaced supercells, with Born charges found by perturbation theory with PBEsol+U, on the crystal as relaxed in that, with a U of 5.4 eV on Yb.", "The forces are those of the ferromagnetic state that was calculated, at 0 K. Heat that the spins carry is left out, and so is their scattering of phonons. That scattering would lower the lattice's part, above all where the spins are disordered. In our test at 300 K, MnF₂, MnO and MnTe, and NiO and Fe₂O₃ with a U, came out at 0.7 to 1.4 times their measured conductivities, but Cr₂O₃ at 3.4 times.", "The strongest bonds set the cubic forces' share, which says little of a loosely held atom.", "The carriers' medians are weighted by the heat that each mode carries, and that of the free path needn't be the product of the other two. These medians follow whichever modes still carry the heat, so more scattering can raise them.", "Branches are counted from the lowest at each wavevector.", "The phonons' mesh has 770 wavevectors, and a listed mode's share of the heat is that of all its equivalent wavevectors together. The modes nearest Γ also stand for the longer waves that the mesh misses, so their shares, and those of the lowest frequencies, depend on the mesh.", "Tunnelling between branches is in the conductivity, and is left out of the shares of the heat and of the medians.", "An element's sites are numbered in the order in which the structure lists them.", "The heat capacity and the diffusivity too are the vibrations' alone.", "Wavevectors q are in the reciprocal axes of the conventional cell. After ≡ comes the shortest equivalent one.", "The values leave out spin–orbit coupling.", "The remaining notes are on the crystal's structure and ground state.", "r²SCAN binds trivalent Yb too weakly, by about 0.6 eV for each Yb atom beyond its usual error, and divalent YbCl₂ by 0.4, in our tests against measurement. It also puts Yb's filled 4f levels too high, which narrows the gap of a compound of divalent Yb or closes it.", "Beside the open 4f shell of trivalent Ce, Eu or Yb, the gap in r²SCAN usually opens at the 4f levels, and was 4 to 8 times too narrow in our tests on five oxides.", "With spin–orbit coupling a gap in r²SCAN is usually too narrow, so it needn't be nearer the real one than the gap without.", "r²SCAN can choose the wrong magnetic order, or give one to a crystal that really has none."], "caution": "Some of these results are doubtful; see the notes after them.", "values": {"conductivity_W_per_m_K": 2.9, "conductivity_by_axis_W_per_m_K": {"a": 3.1, "b": 2.5, "c": 3.1}, "isotopically_pure_conductivity_W_per_m_K": 2.9, "conductivity_in_100_nm_grains_W_per_m_K": 2.5, "conductivity_by_axis_within_one_100_nm_grain_W_per_m_K": {"a": 2.7, "b": 2.2, "c": 2.7}, "frequency_below_which_heat_is_carried_in_100_nm_grains_cm-1": {"50%": 81, "90%": 408}, "percent_of_heat_by_the_lowest_three_branches_in_100_nm_grains": 62, "lattice_thermal_diffusivity_mm2_per_s": 0.91, "isochoric_heat_capacity_MJ_per_m3_K": 3.21, "heat_carriers": {"median_free_path_nm": 8.6, "median_speed_km_per_s": 2.8, "median_lifetime_ps": 2.7, "percent_of_heat_capacity_that_carries_half_the_heat": 1.1}, "frequency_below_which_heat_is_carried_cm-1": {"50%": 72, "90%": 386}, "percent_of_heat_by_frequency_cm-1": {"0 to 100": 66, "100 to 200": 15, "200 to 300": 5, "300 to 400": 6, "400 to 500": 3, "500 to 600": 1, "over 600": 5}, "percent_of_heat_by_branch": {"1": 15, "2": 29, "3": 24, "4": 2, "5": 2, "6": 3, "7 to 36": 25}, "modes_that_carry_the_most_heat": [{"branch": 3, "at": "q = (0, 1/5, 0)", "equivalent_wavevectors": 2, "frequency_cm-1": 35, "speed_km_per_s": 5.6, "lifetime_ps": 20, "percent_of_heat": 3.0}, {"branch": 3, "at": "q = (1/7, 0, 0)", "equivalent_wavevectors": 2, "frequency_cm-1": 57, "speed_km_per_s": 6.0, "lifetime_ps": 13, "percent_of_heat": 3.0}, {"branch": 2, "at": "q = (1/7, 0, −1/11)", "equivalent_wavevectors": 2, "frequency_cm-1": 26, "speed_km_per_s": 3.7, "lifetime_ps": 29, "percent_of_heat": 2.3}, {"branch": 2, "at": "q = (0, 0, 1/11)", "equivalent_wavevectors": 2, "frequency_cm-1": 26, "speed_km_per_s": 3.7, "lifetime_ps": 25, "percent_of_heat": 2.3}, {"branch": 3, "at": "q = (1/7, 1/5, 0)", "equivalent_wavevectors": 4, "frequency_cm-1": 62, "speed_km_per_s": 5.5, "lifetime_ps": 6.9, "percent_of_heat": 2.2}, {"branch": 2, "at": "q = (1/7, 1/5, −1/11)", "equivalent_wavevectors": 4, "frequency_cm-1": 31, "speed_km_per_s": 3.4, "lifetime_ps": 19, "percent_of_heat": 2.1}, {"branch": 3, "at": "q = (0, 0, 1/11)", "equivalent_wavevectors": 2, "frequency_cm-1": 47, "speed_km_per_s": 5.7, "lifetime_ps": 9.7, "percent_of_heat": 2.1}, {"branch": 2, "at": "q = (0, 1/5, 1/11)", "equivalent_wavevectors": 4, "frequency_cm-1": 33, "speed_km_per_s": 3.2, "lifetime_ps": 16, "percent_of_heat": 1.8}], "heat_capacity_weighted_anharmonic_linewidth_percent_of_frequency": 5.0, "cubic_forces_at_classical_thermal_displacements_percent_of_harmonic": 20, "four_phonon_percent_of_heat_carrying_phonons_scattering": 12, "tunnelling_percent_of_conductivity": 20}, "structure": {"cell": {"a": 7.029, "b": 10.821, "c": 5.065, "beta": 132.15}, "sites": [["Yb", "4e", 0, 0.1279, 0.25], ["Nb", "4e", 0, 0.6099, 0.25], ["O", "8f", 0.1652, 0.2871, 0.6652], ["O", "8f", 0.2485, 0.4685, 0.2053]], "relaxed_in": "r²SCAN", "starting_structure": "a calculated one from the Materials Project"}, "ground_state": {"method": "r²SCAN", "program": "dft", "energy_above_hull_meV_per_atom": 0, "magnetic_order": "ferromagnetic", "kind_of_order_is_decided_in_this_method": false}, "notes_on_the_results": {"notes": ["The conductivity would be 12% higher without four-phonon scattering, and 1% lower in the relaxation-time approximation.", "Our own correction for the longest sound waves, which phono3py's mesh samples poorly, gives 10% of the conductivity.", "The grains' walls are taken to scatter every phonon. The conductivity in grains includes 0.58 W/(m K) of tunnelling, which was calculated again with the walls' scattering added to the modes' widths. The values by axis within one grain include tunnelling.", "Tunnelling isn't calculated again for the mean values without four-phonon scattering and with one isotope of each element, but is held at 0.58 W/(m K).", "By the fitted force constants, the lowest optical mode at Γ is 118 cm⁻¹, moving the atoms mostly along b, with 59% of its kinetic energy on Yb, 30% on Nb and 11% on O; and the lowest mode of the waves that double the cell, at the zone-boundary point q = (1, 0, 0) ≡ (0, 1, 0), is 66 cm⁻¹, with 47% of its kinetic energy on Yb, 36% on Nb and 17% on O (15% on O2). A mode can be low because its atoms are heavy, so these shares needn't show which atom is held most loosely.", "At 600 K its phonons are strongly damped. Heat then also shifts their frequencies, which is left out, and can change the value by a third or more.", "The fitted force constants give no imaginary phonon.", "Its harmonic spectrum, by frozen waves, isn't settled, since shifts of the atoms by about 0.003 Å changed the energy or the moments by more than harmonic forces allow. So its stability isn't known, and the same may have spoilt the numbers here.", "The remaining notes are on the crystal's structure and ground state.", "The magnetic order is undecided, since the lowest states are too close to rank with confidence.", "The gap depends on the order: in r²SCAN and on the same k-points, another state, with opposed spins and no net moment, has a gap that is 0.10 eV wider."]}, "run_times": {"this_property": ["Drawing of randomly displaced supercells: 2 s on 4 vCPUs (AMD EPYC).", "r²SCAN single point, 122 runs (spin-polarised): from 19 s (36 atoms, 16 k-points) to 77 s (60 atoms, 24 k-points) on 16 vCPUs (AMD EPYC), summing to 71 min.", "PBEsol+U single point, 5 runs (12 atoms, spin-polarised): from 13 s (36 k-points, light settings) to 89 s (288 k-points) on 4 vCPUs (AMD EPYC), summing to 2.8 min.", "PBEsol+U search for the lowest filling of the orbitals, 2 runs (12 atoms, spin-polarised, light settings): 10 s (3×3×3 k-mesh) and 42 s (16 k-points) on 4 vCPUs (AMD EPYC).", "PBEsol+U relaxation (12 atoms, 75 k-points, spin-polarised, 9 steps): 53 s on 16 vCPUs (AMD EPYC).", "PBEsol+U single point with band energies, 2 runs (12 atoms, 288 k-points, spin-polarised): 30 s (bands at 29 k-points) and 38 s (bands at 143 k-points) on 16 vCPUs (AMD EPYC).", "PBEsol+U DFPT permittivity and Born charges with their ground state (12 atoms, 120 k-points, 288-point k-mesh for the field's response in a reduced basis, spin-polarised): 4.2 min on 16 vCPUs (AMD EPYC).", "phono3py and FourPhonon, phonon Boltzmann transport with three-phonon scattering and randomly sampled four-phonon processes, after a fit of force constants to given forces (12 atoms, 770 three-phonon q-points): 6.9 min on 16 vCPUs (AMD EPYC).", "Together these used 23 vCPU-hours."]}}